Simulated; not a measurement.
{"formula": "CrTaO5", "space_group": "Pnma", "property": "relaxed structure and formation energy", "method": {"name": "r²SCAN+U (U = 1 eV on Cr)", "program": "dft", "known_error": "On oxides and halides with a U in our tests, it missed measured formation enthalpies by 0.03 eV per atom and volumes by 1% on average. Its competing phases and elements may have used any of our builds. Put on one zero, their energies agreed within 0.13 meV per atom in nine of ten, but about one magnetic run in fifty ended in another state."}, "notes": ["A learned potential took the relaxation's first steps, and DFT finished it. No distortion of lower symmetry was looked for, except any that an order of spins or orbitals brings, so the crystal may be unstable against one.", "The values with spin–orbit coupling rest on a further run, with no atom moved and the spins started along c. All the others leave it out.", "The hull is built from a list of measured and predicted phases of these elements, in the same method. Most of those were relaxed by a learned potential and then loosely by DFT, which in a few left the potential's cell as it was.", "The energies of the metals with a U, and of O₂, F₂ and Cl₂, each have a shift that is fitted to measured formation enthalpies.", "The states at the Fermi level are averaged over about 0.1 eV.", "A label such as O1 counts that element's sites, in the structure's order.", "The formation energy is relative to Cr's fitted energy, bcc Ta and O₂'s fitted energy.", "Our list of phases has no other structure of this formula, so none was compared.", "r²SCAN+U can choose the wrong magnetic order, or give one to a crystal that really has none."], "caution": "Some of these results are doubtful; see the notes after them.", "structure": {"cell": {"a": 11.785, "b": 5.594, "c": 6.901}, "sites": [["Cr", "4c", 0.1541, 0.25, 0.4651], ["Ta", "4c", 0.4418, 0.25, 0.6578], ["O", "4a", 0, 0, 0], ["O", "4c", 0.0753, 0.25, 0.6733], ["O", "4c", 0.2943, 0.25, 0.5292], ["O", "8d", 0.1256, -0.0009, 0.3458]], "relaxed_in": "r²SCAN+U (U = 1 eV on Cr)", "before_relaxation": {"source": "a guess, made by putting other elements into another crystal's structure, and relaxing or resizing it with learned potentials", "space_group": "Pnma", "cell": {"a": 11.85, "b": 5.544, "c": 6.954}, "sites": [["Cr", "4c", 0.1544, 0.25, 0.4694], ["Ta", "4c", 0.4408, 0.25, 0.6584], ["O", "4a", 0, 0, 0], ["O", "4c", 0.0741, 0.25, 0.672], ["O", "4c", 0.2931, 0.25, 0.5317], ["O", "8d", 0.1254, 0.0023, 0.3436]]}}, "values": {"formation_energy_eV_per_atom": -2.42, "energy_above_hull_meV_per_atom": 74, "band_gap_eV": 0.0, "states_at_fermi_level_per_eV_per_atom": 0.16, "unenhanced_sommerfeld_coefficient_mJ_per_K2_per_mol_of_atoms": 0.37, "density_g_per_cm3": 4.57, "volume_Å3_per_atom": 16.25, "magnetic_order": "ferromagnetic", "kind_of_order_is_decided_in_this_method": true, "net_moment_μB_per_formula_unit": 1.0, "formation_energy_with_spin_orbit_eV_per_atom": -2.418, "band_gap_with_spin_orbit_eV": 0.0, "states_at_fermi_level_with_spin_orbit_per_eV_per_atom": 0.16, "dimensions_of_bonding": 3, "is_polar": false, "nearest_neighbours_Å": {"Cr–O": 1.66, "Ta–O": 1.9}, "neighbours": {"Cr": "4 O (2 at 1.66 and 2 at 1.71 Å) [CrO₄ tetrahedron, angles 108 to 115°]", "Ta": "6 O at 1.90 to 2.06 Å [TaO₆ octahedron, angles 85 to 95°]", "O1": "2 Ta at 1.90 Å (180° apart)", "O2": "1 Cr at 1.71 Å and 1 Ta at 1.96 Å (Cr–O–Ta 159°)", "O3": "1 Cr at 1.71 Å and 1 Ta at 1.95 Å (Cr–O–Ta 168°)", "O4": "1 Cr at 1.66 Å and 1 Ta at 2.06 Å (Cr–O–Ta 164°)"}, "shortest_distances_of_other_pairs_Å": {"Cr–Ta": 3.61, "Ta–Ta": 3.8}, "lowest_mixture_of_other_formulas": [{"formula": "Cr2Ta2O11", "space_group": "R-3m", "share_of_atoms": 0.536, "formation_energy_eV_per_atom": -2.334, "structure_is_from": "OQMD"}, {"formula": "Ta2O5", "space_group": "C2/c", "share_of_atoms": 0.25, "formation_energy_eV_per_atom": -3.196, "structure_is_by_analogy": true}, {"formula": "CrO2", "space_group": "P4_2/mnm", "share_of_atoms": 0.214, "formation_energy_eV_per_atom": -2.077, "structure_is_from": "the Materials Project"}], "energy_above_that_mixture_meV_per_atom": 74}, "notes_on_the_results": {"notes": ["Through its 4 O, Cr shares corners with 4 Ta. Through its 6 O, Ta shares corners with 4 Cr and 2 Ta (Ta–O–Ta 180°).", "The relaxed crystal is itself among the listed phases, one built by analogy with a form of TaVO₅.", "Occupations of the d shells' natural orbitals, out of 1 for each spin, with U = 1 eV on Cr: Cr, majority 0.89, 0.53, 0.41, 0.40, 0.37 and minority 0.36 × 2, 0.34, 0.32, 0.26.", "The electrons with a U may settle in several states, and this is the lowest that a search found in this cell.", "Its Fermi level lies about 0.8 eV above a gap of about 1.0 eV, with 4 electrons between them for every 28 atoms.", "The crystal comes out as a metal with its U, which suits insulators: a U favours moments, and an order of charges or orbitals that would open a gap can be missed."]}, "run_times": {"relaxation_and_ground_state": ["The learned potential PET-OMat, first guess at the structure, which DFT may not use (28 atoms): 13 s on 4 vCPUs (AMD EPYC).", "r²SCAN+U single point, 8 runs (28 atoms, spin-polarised): from 15 s (12 k-points, light settings) to 52 s (24 k-points) on 4 vCPUs (AMD EPYC), summing to 4.0 min.", "r²SCAN+U single point, 27 runs: from 8 s (28 atoms, 72 k-points, light settings) to 5.3 min (112 atoms, 64 k-points, spin-polarised) on 16 vCPUs (AMD EPYC), summing to 19 min.", "r²SCAN+U search for the lowest filling of the orbitals, 2 runs (28 atoms, 8 k-points, spin-polarised, light settings): 22 s to 4.6 min each on 4 vCPUs (AMD EPYC).", "r²SCAN+U relaxation, 4 runs (spin-polarised, 7 steps): from 53 s (28 atoms, 80 k-points) to 4.7 min (112 atoms, 12 k-points) on 16 vCPUs (AMD EPYC), summing to 8.7 min.", "r²SCAN+U single point with band energies, 2 runs (28 atoms, 256 k-points, spin-polarised): 46 s (bands at 18 k-points) and 75 s (bands at 110 k-points) on 16 vCPUs (AMD EPYC).", "r²SCAN+U single point with density of states (28 atoms, 64 k-points, 512-point k-mesh for the density of states, spin-polarised): 48 s on 16 vCPUs (AMD EPYC).", "r²SCAN+U+SOC single point with density of states (28 atoms, 64 k-points, 512-point k-mesh for the density of states): 2.4 min on 16 vCPUs (AMD EPYC).", "Together these used 9.4 vCPU-hours."]}}